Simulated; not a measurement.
{"formula": "TlIr(SO4)2", "space_group": "P-3", "property": "refractive index and optical absorption", "method": {"name": "r²SCAN by independent particles, moved to HSE06's gap, without excitons, local fields, phonons or spin–orbit coupling", "program": "dft", "known_error": "In our tests on 54 crystals with direct gaps over 1.2 eV, it missed the refractive index measured below the gap by 3% on average, while Abbe numbers were about a quarter too high, and absorption near the edge was often only half the measured."}, "notes": ["If p, d or f levels of Tl and Ir form a band edge, spin–orbit coupling mixes them, which can brighten a weak or forbidden transition, though not one that parity forbids.", "If this gap lies between the filled and the empty d levels of Ir, excitations within that shell can absorb light far below it.", "The onsets share the error of HSE06's gap. We have no test on such crystals, and in our tests on nine compounds of Pd, Pt or Ir without moments, none an oxide, fluoride or chloride, HSE06 missed the measured gap by 0.3 eV on average, either way.", "Coordinates of k are in the reciprocal axes of the conventional cell.", "The remaining notes are on the crystal's structure and ground state.", "In our tests on compounds of Rh, Ir, Pd, Pt or Au with oxygen or a halogen, the gap in r²SCAN was typically 30 to 50% narrower than HSE06's, which may itself be too wide."], "caution": "Some of these results are doubtful; see the notes after them.", "values": {"refractive_index_at_long_wavelengths": 1.83, "electronic_permittivity": 3.35, "refractive_index_at_589_nm": 1.86, "birefringence_at_long_wavelengths": 0.007, "birefringence_at_589_nm": 0.005, "abbe_number": 39, "onset_of_direct_absorption_at_1_per_μm_eV": 4.37, "onset_above_band_gap_eV": 0.05, "onset_of_direct_absorption_at_10_per_μm_eV": 4.76, "direct_absorption_at_589_nm_per_μm": 0, "efficiency_of_an_ideal_solar_cell_0.5_μm_thick_by_direct_absorption_percent": 0.0}, "structure": {"cell": {"a": 4.744, "c": 8.579}, "sites": [["Tl", "1a", 0, 0, 0], ["Ir", "1b", 0, 0, 0.5], ["S", "2d", "1/3", "2/3", 0.2972], ["O", "2d", "1/3", "2/3", 0.1274], ["O", "6g", 0.0449, 0.3598, 0.3535]], "relaxed_in": "r²SCAN", "starting_structure": "a calculated one from the Open Quantum Materials Database"}, "ground_state": {"method": "r²SCAN", "program": "dft", "energy_above_hull_meV_per_atom": 0, "magnetic_order": "none"}, "notes_on_the_results": {"notes": ["Every transition is moved up by 1.50 eV, which makes the least direct gap 4.35 eV, as in HSE06. The band gap in HSE06 is 4.33 eV, and without phonons nothing is absorbed between the two.", "The transition across r²SCAN's least direct gap, at a point near k = (0.17, 0.23, 0.04), is forbidden or nearly so: its Kane energy 2|p|²/m is under 0.01 eV. No transition at that point up to 3.0 eV higher has a mean Kane energy of 1 eV.", "The polarisations' onsets lie close together: their spread, from where one reaches 1 per μm to where all do, is 0.01 eV.", "Up to 11 eV, the mean ε₂, smoothed by 0.1 eV, has peaks of 1.5 at 4.9 eV, 3.0 at 6.9 eV, 5.0 at 8.5 eV and 3.2 at 10.4 eV.", "Spin–orbit coupling, which is left out, narrows the least direct gap by 0.11 eV, and may move the onsets by as much."]}, "run_times": {"this_property": ["HSE06 single point with band energies (12 atoms, 75 k-points, bands at 6 k-points): 23 s on 16 vCPUs (Intel Xeon).", "r²SCAN single point with independent-particle optics (12 atoms, 150 k-points, 75-point k-mesh for the optics, 87 bands, k·p interpolation between the k-points): 22 s on 4 vCPUs (Intel Xeon).", "r²SCAN single point with independent-particle optics (12 atoms, 150 k-points, 1 k-point for the optics, 25 empty bands): 11 s on 4 vCPUs (Intel Xeon).", "Together these used 8.3 vCPU-minutes."]}}